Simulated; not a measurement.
{"formula": "NaBeInF4", "space_group": "P2_1/m", "property": "one free layer's structure and bands, and the energy to peel it off the crystal", "method": {"name": "r²SCAN+rVV10, with HSE06 for the gap that is marked so", "program": "dft", "known_error": "In our tests its exfoliation energies lay within the wide scatter of measurements for three crystals and 35% under the one measurement for a fourth, the gaps of 11 monolayers were on average a fifth narrower than tunnelling spectra give on a substrate (which itself narrows them), and the ionisation energies of three dichalcogenides were within 0.15 eV of the usual values on a substrate, so that with the narrow gaps their affinities came out 0.4 to 0.6 eV too large, while wide-gap BN's ionisation energy was 1.5 eV too small. Those tests were all without HSE06."}, "notes": ["X lies along the layer's a, and Y along its b.", "The layer's values leave out spin–orbit coupling.", "The layer was relaxed with about 14 Å of vacuum between its images, keeping its symmetry, and wasn't tested for distortions or unstable vibrations. Its cell is converged to about 0.3% by its stress, with any steps made between relaxations in fixed cells.", "The space group and the ground state are the bulk crystal's, as are the sizes of the errors in the later notes, though their warnings about the method hold for the layer too.", "The remaining notes are on the crystal's structure and ground state.", "The gap of a halide in r²SCAN+rVV10 is typically 25 to 35% too narrow, by our tests."], "caution": "Some of these results are doubtful; see the notes after them.", "values": {"exfoliation_energy_meV_per_Å2": 14.3, "exfoliation_energy_meV_per_atom": 27, "layer_band_gap_eV": 4.51, "layer_gap_is_direct": false, "layer_least_direct_gap_eV": 4.67, "layer_valence_top_at": "S", "layer_conduction_bottom_at": "X", "layer_band_gap_hse06_eV": 5.04, "layer_ionisation_energy_eV": 6.37, "layer_electron_affinity_eV": 1.86, "layer_magnetic_order": "none", "layer_thickness_between_outermost_nuclei_Å": 5.33, "layer_strain_when_freed_percent": {"least": -0.2, "greatest": 0.3}, "layer_spacing_in_the_crystal_Å": 7.5, "shortest_contact_between_layers_Å": 3.56}, "structure": {"free_layer": {"layer_group_in_its_standard_setting": "p2_1/m11", "cell": {"a": 5.085, "b": 5.241, "gamma": 90.0}, "columns": ["element", "x", "y", "height_Å"], "atoms": [["Na", 0.717, 0.25, -0.192], ["Na", 0.283, 0.75, 0.192], ["Be", 0.2263, 0.25, -1.286], ["Be", 0.7737, 0.75, 1.286], ["In", 0.7318, 0.75, -2.664], ["In", 0.2682, 0.25, 2.664], ["F", 0.9674, 0.25, -2.024], ["F", 0.4041, 0.0132, -1.484], ["F", 0.4041, 0.4868, -1.484], ["F", 0.8436, 0.75, -0.286], ["F", 0.1564, 0.25, 0.286], ["F", 0.5959, 0.5132, 1.484], ["F", 0.5959, 0.9868, 1.484], ["F", 0.0326, 0.75, 2.024]], "relaxed_in": "r²SCAN+rVV10"}, "bulk_crystal": {"cell": {"a": 5.068, "b": 5.25, "c": 7.618, "beta": 100.21}, "sites": [["Na", "2e", 0.2102, 0.25, 0.474], ["Be", "2e", 0.6812, 0.25, 0.3275], ["In", "2e", 0.8596, 0.25, 0.8557], ["F", "2e", 0.3959, 0.25, 0.2267], ["F", "2e", 0.6646, 0.25, 0.5362], ["F", "4f", 0.1473, 0.513, 0.6975]], "relaxed_in": "r²SCAN+rVV10", "starting_structure": "a calculated one from the Alexandria database"}}, "ground_state": {"method": "r²SCAN+rVV10", "program": "dft", "energy_above_hull_meV_per_atom": 45, "magnetic_order": "none"}, "notes_on_the_results": {"notes": ["Where the edges lie is less sure than the gap, since other valleys may come close.", "In HSE06, by the DFT code, at the same positions and without spin–orbit coupling, the layer's gap is 5.04 eV, indirect by 0.17 eV. The crystal's gap in HSE06 is 3.88 eV.", "The shortest contact between the crystal's layers is In–In, which may be partly a chemical bond, unlike those in the van der Waals crystals of our tests."]}, "run_times": {"this_property": ["r²SCAN+rVV10 single point, 7 runs (14 atoms): from 14 s (100 k-points) to 20 s (25 k-points, cell with vacuum) on 4 vCPUs (Intel Xeon), summing to 2.0 min.", "r²SCAN+rVV10 single point (14 atoms, 100 k-points): 8 s on 16 vCPUs (Intel Xeon).", "r²SCAN+rVV10 relaxation in a fixed cell, 4 runs (14 atoms, 25 k-points, cell with vacuum): from 8 s to 11 s (both of those: 4 steps) on 16 vCPUs (Intel Xeon), summing to 39 s.", "r²SCAN+rVV10 single point with band energies, 3 runs (14 atoms, 25 k-points, cell with vacuum): from 9 s (bands at 26 k-points) to 17 s (bands at 58 k-points) on 16 vCPUs (Intel Xeon), summing to 38 s.", "HSE06 single point with band energies, 2 runs (14 atoms): 13 s (24 k-points, bands at 4 k-points) and 17 s (12 k-points, bands at 3 k-points, cell with vacuum) on 16 vCPUs (Intel Xeon).", "Together these used 39 vCPU-minutes."]}}